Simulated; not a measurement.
{"formula": "Y3InTe", "space_group": "P2_1/m", "property": "Bader charges", "method": {"name": "r²SCAN+rVV10, with Bader's analysis of the density", "program": "our DFT code", "known_error": "In our tests on over 100 crystals, our DFT code's and VASP's mean charges of an element differed by 0.01 e in the median, and by about 0.3 e at most, in perchlorates, where our DFT code's match a calculation with all the electrons."}, "notes": ["Sites are numbered by element in the order of the structure's list, and are given only where an element's atoms differ by 0.05 e or more.", "A Bader charge is not an oxidation state: in a salt it's usually smaller, and in an alloy it also counts how the atoms share the space.", "Our own script averages the atoms' charges, and gives any maximum of the density on a bond between two like atoms of a non-metal or metalloid to those atoms.", "Electrons between the atoms, as in an electride, count as an atom's unless the density has a maximum there.", "The values leave out spin–orbit coupling."], "structure": {"cell": {"a": 7.018, "b": 4.633, "c": 9.107, "beta": 96.52}, "sites": [["Y", "2e", 0.0042, 0.25, 0.2278], ["Y", "2e", 0.5157, 0.25, 0.1788], ["Y", "2e", 0.6952, 0.25, 0.5569], ["In", "2e", 0.2321, 0.25, 0.6515], ["Te", "2e", 0.7669, 0.25, 0.9138]], "relaxed_in": "r²SCAN+rVV10", "starting_structure": "a calculated one from the Alexandria database"}, "values": {"mean_charges_e": {"Y": 1.27, "In": -2.16, "Te": -1.65}, "charges_of_unlike_sites_e": {"Y1": 1.24, "Y2": 1.26, "Y3": 1.3}, "mean_basin_volumes_Å3": {"Y": 20.7, "In": 43.4, "Te": 41.7}}, "ground_state": {"method": "r²SCAN+rVV10", "program": "our DFT code", "energy_above_hull_meV_per_atom": 93, "magnetic_order": "none"}, "run_times": {"this_property": ["Our DFT code, r²SCAN+rVV10 single point with Bader charges (10 atoms, 294 k-points): 19 s on 16 vCPUs (AMD EPYC)."]}}